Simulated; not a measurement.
{"formula": "CsSrPuBr6", "space_group": "P-31c", "property": "Bader charges", "method": {"name": "r²SCAN+U (U = 1 eV on Pu), with Bader's analysis of the density", "program": "our DFT code", "known_error": "In our tests on over 100 crystals, our DFT code's and VASP's mean charges of an element differed by 0.01 e in the median, and by about 0.3 e at most, in perchlorates, where our DFT code's match a calculation with all the electrons."}, "notes": ["A Bader charge is not an oxidation state: in a salt it's usually smaller, and in an alloy it also counts how the atoms share the space.", "Our own script averages the atoms' charges, and gives any maximum of the density on a bond between two like atoms of a non-metal or metalloid to those atoms.", "The values leave out spin–orbit coupling.", "The remaining notes are on the crystal's structure and ground state.", "With spin–orbit coupling a gap in r²SCAN+U is usually too narrow, so it needn't be nearer the real one than the gap without.", "r²SCAN+U can choose the wrong magnetic order, or give one to a crystal that really has none."], "caution": "The crystal's structure or ground state is in some doubt; see the notes after the results.", "structure": {"cell": {"a": 7.802, "c": 15.461}, "sites": [["Cs", "2b", 0, 0, 0], ["Sr", "2c", "1/3", "2/3", 0.25], ["Pu", "2d", "2/3", "1/3", 0.25], ["Br", "12i", 0.0152, 0.3821, 0.6418]], "relaxed_in": "r²SCAN+U (U = 1 eV on Pu)", "starting_structure": "a calculated one from the Alexandria database"}, "values": {"mean_charges_e": {"Cs": 0.89, "Sr": 1.6, "Pu": 1.96, "Br": -0.74}, "mean_basin_volumes_Å3": {"Cs": 41.4, "Sr": 19.8, "Pu": 21.7, "Br": 44.9}}, "ground_state": {"method": "r²SCAN+U", "program": "our DFT code", "energy_above_hull_meV_per_atom": 28, "magnetic_order": "ferromagnetic", "kind_of_order_is_decided_in_this_method": false}, "notes_on_the_results": {"notes": ["The basins leave out 13% of the cell, where the density is under 0.001 electrons per bohr³.", "The remaining notes are on the crystal's structure and ground state.", "The ground state's moments on plutonium are the spins alone, without the orbital moments that spin–orbit coupling brings. The real moments on plutonium, and their order, may be quite different, or they may vanish.", "The magnetic order is undecided, since the lowest states are too close to rank with confidence. The spins lie 7.8 Å or more apart and hardly couple, so they would be paramagnetic at all but the lowest temperatures.", "An order of the f orbitals strains the crystal by up to 0.2% and shifts atoms by up to 0.04 Å, which is averaged out in the structure that is given."]}, "run_times": {"this_property": ["Our DFT code, r²SCAN+U single point with Bader charges (18 atoms, 60 k-points, spin-polarised): 2.1 min on 16 vCPUs (Intel Xeon)."]}}